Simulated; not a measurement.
{"formula": "Y4Ga2O9", "space_group": "P2_1/c", "property": "effective masses", "method": {"name": "r²SCAN without spin–orbit coupling or phonons, as the bare bands' conductivity masses, averaged over each edge's carriers at 300 K", "program": "The DFT code and BoltzTraP2 26.3.1", "known_error": "In our tests against HSE06 with spin–orbit coupling, r²SCAN's mean masses were 8% off for the electrons of 12 semiconductors and 13% off for the holes of nine, which were mostly too light."}, "notes": ["A carrier's mass is the harmonic mean over directions.", "The distance to the next band is the least at one k-point, among the states within 0.1 eV of the edge.", "The remaining notes are on the crystal's structure and ground state.", "The gap in r²SCAN is typically 20 to 30% too narrow, by our tests."], "values": {"electron_mass_mₑ": 0.5, "electron_masses_by_direction_mₑ": {"along b": 0.48, "at 21° from the normal to the bc plane": 0.51, "at 6° from [10−1]": 0.52}, "electron_density_of_states_mass_mₑ": 0.49, "effective_density_of_conduction_states_at_300_K_per_cm3": 8.6e+18, "conduction_bottom_at": "Γ", "distance_to_the_next_conduction_band_eV": 0.87, "hole_mass_mₑ": 1.8, "hole_masses_by_direction_mₑ": {"at 13° from the normal to the bc plane": 0.77, "at 13° from c": 4.1, "along b": 7.8}, "hole_density_of_states_mass_mₑ": 2.6, "effective_density_of_valence_states_at_300_K_per_cm3": 1e+20, "valence_top_at": "Γ", "distance_to_the_next_valence_band_eV": 0.0}, "structure": {"cell": {"a": 7.359, "b": 10.535, "c": 11.307, "beta": 107.87}, "sites": [["Y", "4e", 0.0841, 0.115, 0.4095], ["Y", "4e", 0.236, 0.6183, 0.7201], ["Y", "4e", 0.2741, 0.1001, 0.7995], ["Y", "4e", 0.4079, 0.6309, 0.058], ["Ga", "4e", 0.0851, 0.6729, 0.3914], ["Ga", "4e", 0.4463, 0.1678, 0.1209], ["O", "4e", 0.0251, 0.5149, 0.3266], ["O", "4e", 0.0351, 0.2345, 0.7478], ["O", "4e", 0.1179, 0.7393, 0.5455], ["O", "4e", 0.1882, 0.0058, 0.6052], ["O", "4e", 0.3136, 0.2356, 0.9719], ["O", "4e", 0.3213, 0.7315, 0.387], ["O", "4e", 0.3342, 0.0009, 0.3915], ["O", "4e", 0.4333, -0.0018, 0.141], ["O", "4e", 0.4783, 0.2467, 0.7688]], "relaxed_in": "r²SCAN", "starting_structure": "a calculated one from the Materials Project"}, "ground_state": {"method": "r²SCAN", "program": "dft", "energy_above_hull_meV_per_atom": 29, "magnetic_order": "none"}, "run_times": {"this_property": ["r²SCAN single point with band energies, 6 runs (60 atoms, 12 k-points): from 23 s (bands at 24 k-points) to 3.6 min (bands at 320 k-points) on 16 vCPUs (AMD EPYC), summing to 11 min.", "BoltzTraP2, band interpolation and Boltzmann transport (60 atoms, 15 bands, 430 irreducible k-points): 10 s on 4 vCPUs (Intel Xeon).", "Together these used 3.0 vCPU-hours."]}}